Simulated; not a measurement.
{"formula": "Na4Pu3HfS8", "space_group": "R-3m", "property": "magnetic ground state among collinear orders", "method": {"name": "r²SCAN", "program": "dft", "known_error": "On compounds of Ce, Yb and the actinides in our tests, it told rightly whether a magnet has a net moment or is an antiferromagnet in 29 of 41, and gave moments to 30 of 43 that have no magnetic order."}, "notes": ["The moments are spins alone, and a site's is that within a sphere whose radius is about 0.4 of its atom's shortest bond.", "A label such as S1 counts that element's sites, in the structure's order.", "The values with spin–orbit coupling rest on a further run, with no atom moved and the spins started along c. All the others leave it out. A small change in an actinide's spin doesn't show that the coupling matters little.", "The polarisation is averaged over about 0.1 eV.", "A partly filled 5f shell has several states in r²SCAN, and a calculation can end in one that is up to 0.1 eV per atom above the lowest, with another gap and another ranking of the magnetic orders. In our tests, r²SCAN's volumes for metals with moments on plutonium ran from 6% too small to 10% too large.", "The moments on plutonium are the spins alone, without the orbital moment, which opposes the spin and is usually as large or larger. The real moments on plutonium, and their order, may be quite different, and in many such metals they vanish. With five 5f electrons plutonium's real moment is about 1 μB at most, and with six it is zero, so a larger spin here doesn't mean a larger real moment.", "r²SCAN can give a metal moments that are too large, or that the real one lacks, and can choose the wrong order."], "caution": "Some of these results are doubtful; see the notes after them.", "structure": {"cell": {"a": 8.009, "c": 19.781}, "sites": [["Na", "3a", 0, 0, 0], ["Na", "9e", 0.5, 0, 0], ["Pu", "9d", 0.5, 0, 0.5], ["Hf", "3b", 0, 0, 0.5], ["S", "6c", 0, 0, 0.246], ["S", "18h", 0.1543, 0.8457, 0.5746]], "relaxed_in": "r²SCAN", "starting_structure": "a calculated one from the Alexandria database"}, "values": {"magnetic_order": "ferromagnetic", "kind_of_order_is_decided_in_this_method": false, "net_moment_μB_per_formula_unit": 16.0, "magnetisation_T": 0.51, "site_moments_μB": {"Pu": 4.88, "Hf": 0.11, "S1": -0.06, "S2": -0.04}, "spin_polarisation_at_fermi_level_percent": 100, "whole_band_gap_of_the_insulating_spin_eV": 2.89, "with_spin_orbit": {"sizes_of_spin_moments_μB": {"Pu": 4.67}, "net_spin_moment_μB_per_formula_unit": 15.53}, "without_it_on_the_same_k_points": {"sizes_of_spin_moments_μB": {"Pu": 4.88}, "net_spin_moment_μB_per_formula_unit": 16.0}, "list_of_orders": [{"order": "parallel spins", "energy_meV_per_magnetic_atom": 0}, {"order": "spins opposed in none of the Pu–Pu pairs at 4.00 Å and all at 6.99 Å", "energy_meV_per_magnetic_atom": 1.3}, {"order": "spins opposed in 1/3 of the Pu–Pu pairs at 4.00 Å and 1/3 at 6.99 Å", "energy_meV_per_magnetic_atom": 24}, {"order": "spins opposed in 1/3 of the Pu–Pu pairs at 4.00 Å and 1/6 at 6.99 Å", "energy_meV_per_magnetic_atom": 24}]}, "ground_state": {"method": "r²SCAN", "program": "dft", "energy_above_hull_meV_per_atom": 18}, "notes_on_the_results": {"notes": ["By their coarse meshes of k-points, the list's energies can be several meV off.", "The magnetic order is undecided, since the lowest states are too close to rank with confidence. One of them has opposed spins and no net moment, and the values are for another.", "This is the lowest state found from eight collinear starts. The list's distances and energies, per Pu, are from rougher runs with fewer k-points, on the structure relaxed from parallel spins. With the full k-points, and relaxed only where that promised a gain, the best other state lies 1.3 meV per Pu higher. The list leaves out further states, from +44 up.", "It is a half-metal, with its gap in the minority spin. DFT can miss strong correlation in the 5f bands of plutonium, so the real states at the Fermi level may be quite different.", "Spin–orbit coupling takes the ground state's density of states at the Fermi level from 0.50 to 0.75 per eV per atom. So large a change may come from a sharp peak, and is then unreliable."]}}